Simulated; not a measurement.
{"formula": "Cs(C2HO4)(C2H2O4)·2H2O", "space_group": "P-1", "property": "surface energy and band edges", "of": {"face": "(1 0 -1)", "termination": "O, with 2 H at 0.12 Å beneath it as cut"}, "method": {"name": "r²SCAN+rVV10 on a slab, with HSE06 for the band edges that are marked so", "program": "dft", "known_error": "In our tests on ten faces, ionisation energies were on average 0.4 eV off in HSE06 and 0.8 in r²SCAN, and up to 1.1 and 1.7 too low (MgO), and seven faces' affinities 0.3 and 0.4 eV off on average, and up to 0.9 and 1.2; the surface energy is untested."}, "notes": ["The band edges are the crystal's own, and leave out the face's states in the gap.", "The cut breaks 7.3 Cs–O (3.09 to 3.25 Å) and 2.4 H–O (0.98 Å) bonds per nm², for the two new faces together.", "The slab is bare and stoichiometric. A learned potential (PET-OMat) chose its cut and starting positions, from which r²SCAN+rVV10 relaxed it, with its middle held. A reconstruction may have been missed.", "The remaining notes are on the crystal's structure and ground state.", "The gap in r²SCAN+rVV10 is typically 20 to 30% too narrow, by our tests."], "caution": "Some of these results are doubtful; see the notes after them.", "structure": {"cell": {"a": 5.985, "b": 7.366, "c": 10.593, "alpha": 95.98, "beta": 99.09, "gamma": 92.56}, "sites": [["Cs", "2i", 0.1682, 0.1547, 0.2831], ["H", "2i", 0.0787, 0.3109, 0.9206], ["H", "2i", 0.1483, 0.7943, 0.0673], ["H", "2i", 0.159, 0.6533, 0.2477], ["H", "2i", 0.2469, 0.213, 0.616], ["H", "2i", 0.273, 0.0015, 0.5799], ["H", "2i", 0.3291, 0.575, 0.7696], ["H", "2i", 0.3606, 0.0808, 0.765], ["C", "2i", 0.2577, 0.6825, 0.4342], ["C", "2i", 0.2762, 0.5755, 0.5537], ["C", "2i", 0.4102, 0.994, 0.9391], ["C", "2i", 0.4963, 0.4505, 0.0603], ["O", "2i", 0.0658, 0.7404, 0.1281], ["O", "2i", 0.193, 0.5799, 0.3254], ["O", "2i", 0.228, 0.9094, 0.9324], ["O", "2i", 0.2264, 0.0912, 0.6445], ["O", "2i", 0.2577, 0.4057, 0.5352], ["O", "2i", 0.3019, 0.8475, 0.4451], ["O", "2i", 0.3107, 0.6754, 0.66], ["O", "2i", 0.3295, 0.5026, 0.8512], ["O", "2i", 0.3394, 0.3409, 0.0656], ["O", "2i", 0.4795, 0.0811, 0.851]], "relaxed_in": "r²SCAN+rVV10", "starting_structure": "a measured one from the Crystallography Open Database", "slab": {"atoms": 132, "thickness_A": 16.6, "surface_cell": {"a": 7.37, "b": 11.31, "gamma": 97.0}}}, "values": {"surface_energy_J_per_m2": 0.34, "ionisation_energy_eV": 6.62, "electron_affinity_eV": 3.08, "ionisation_energy_hse06_eV": 7.48, "electron_affinity_hse06_eV": 2.61, "gap_at_face_eV": 3.34, "filled_surface_states_above_valence_top_eV": 0.2, "tensile_surface_stress_averaged_over_directions_N_per_m": 0.1, "outer_atoms_move_out_from_slab_middle_A": {"O": -0.07}}, "ground_state": {"method": "r²SCAN+rVV10", "program": "dft", "energy_above_hull_meV_per_atom": 53, "magnetic_order": "none"}, "notes_on_the_results": {"notes": ["Relaxing forms new H–O bonds of 0.97 Å in place of severed ones.", "It moves H atoms by up to 1.1 Å, so the values are of a face that has rearranged, and may no longer end as it was cut.", "Another cut of this face gives 0.25 J/m².", "The remaining notes are on the crystal's structure and ground state.", "Its volume ends 7% smaller than in the measured structure from which it began."]}, "run_times": {"this_property": ["The learned potential PET-OMat, first guess at the structure, which DFT may not use (44 atoms): 16 s on 4 vCPUs (AMD EPYC).", "The learned potential PET-OMat, screening and relaxations of candidate slabs, 5 runs: from 6 s (at most 128 atoms) to 27 min (at most 200 atoms, 11 faces) on 16 vCPUs, summing to 52 min.", "r²SCAN+rVV10 relaxation in a fixed cell, 9 runs (cell with vacuum): from 56 s (88 atoms, 6 k-points, 10 steps) to 4.0 min (264 atoms, 4 k-points, 8 steps) on 16 vCPUs (Intel Xeon), summing to 17 min.", "r²SCAN+rVV10 single point, 17 runs: from 10 s (44 atoms, 30 k-points) to 2.0 min (132 atoms, 6 k-points, cell with vacuum) on 16 vCPUs, summing to 12 min.", "r²SCAN+rVV10 single point with band energies, 6 runs: from 7 s (44 atoms, 18 k-points, bands at 1 k-point) to 4.0 min (264 atoms, 4 k-points, bands at 14 k-points, cell with vacuum) on 16 vCPUs (Intel Xeon), summing to 9.0 min.", "HSE06 single point with band energies (44 atoms, 12 k-points, bands at 1 k-point): 23 s on 16 vCPUs (Intel Xeon).", "HSE06 single point, 4 runs (cell with vacuum): from 86 s (88 atoms, 4 k-points) to 3.4 min (176 atoms, 2 k-points) on 16 vCPUs (Intel Xeon), summing to 8.4 min.", "Together these used 27 vCPU-hours.", "These runs were for 5 cuts of its faces together."]}}